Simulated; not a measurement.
{"material": "amorphous SiO₂/largely crystalline HfO₂ with an oxide layer of 50% B and 50% Ce", "family": "dipole layers between amorphous silica and largely crystalline hafnia", "design": {"dopant": "B", "codopant": "Ce", "share": 50}, "added_cations_1e14_per_cm2": {"B": 3.63, "Ce": 3.63}, "method": "Learned potentials made this structure. NEP89 quenched the two films, and PET-MAD relaxed them, and then, with every mass set to 25 u, melted the middle of the stack at 5000 K, held it at 3200 K for 4.5 ps, cooled it to 1400 K in 9 ps and then to 100 K, and relaxed it. r²SCAN at 500 eV (PAW, Γ point, dipole correction) then relaxed it for up to 12 steps, towards 0.12 eV/Å. Atoms tagged 0 stayed where the potentials put them, and those tagged 2 moved as one body. The undoped stacks' and crystalline oxides' values were calculated beforehand in the DFT code, with the same PAW files. A threshold shift is the vacuum step of a blank, which is the same stack with a layer of HfO₂, less this stack's.", "check_against_measurements": "This method missed its check: for six elements, differences between mean shifts were 0.32 V off, where 0.25 was allowed and predicting no change gives 0.44. That supports a large change's direction, and not its size. The other quantities are unchecked. No measured shift was compared for B. No measured shift was compared for Ce.", "limits": "There is no silicon channel, gate metal or fixed charge, and the layer was put at the interface by hand. The potentials have no explicit long-range electrostatics. PET-MAD's energies favour large dipoles more than r²SCAN's do, so it probably exaggerates differences between layers. The slab's free faces can set its gap. The melt's height is fixed by an assumed volume for each oxide, which the added thickness mostly repeats.", "note": "This is one small glass. Its step scatters from glass to glass by 0.6 to 1.2 V, depending on the layer, so only the mean of many is a prediction. A state's shares are as the DFT code divides it among the atoms, and another division would give other shares.", "zero_of_the_shifts": "The blank only adds HfO₂ to HfO₂, which should shift nothing, yet its vacuum step lies 0.26 ± 0.05 V from that of the stack with no layer, for an unknown cause. So the zero of these shifts is unsure by about that much, and those from the blank were mostly more negative than the measured ones.", "threshold_shift_of_all_cells_V": {"mean": -0.518, "standard_error": 0.064, "cells": 124, "mean_from_the_stack_with_no_layer": -0.257}, "r2SCAN": {"vacuum_step_hafnia_less_silica_eV": -1.117, "slab_gap_eV": 1.041, "highest_filled_state_shares": {"O": 0.94, "Si": 0.0, "Hf": 0.05, "Ce": 0.0, "B": 0.0}, "lowest_empty_state_shares": {"O": 0.03, "Si": 0.0, "Hf": 0.0, "Ce": 0.96, "B": 0.0}, "threshold_shift_V": -0.573, "largest_force_left_eV_per_angstrom": 0.085, "dopants": {"B": {"effective_coordination_number": 2.97, "oxygen_bond_angstrom": 1.371, "share_of_its_oxygens_on_Si": 0.55, "share_of_its_oxygens_on_Hf": 0.36}, "Ce": {"effective_coordination_number": 4.64, "oxygen_bond_angstrom": 2.222, "share_of_its_oxygens_on_Si": 0.44, "share_of_its_oxygens_on_Hf": 0.5}}, "Si_O_Si_bridges": 38, "oxygens_on_one_Si": 20, "O_O_bonds": 0}, "structure_from_the_learned_potentials": {"cell_angstrom": [10.5, 10.5, 29.0], "elements": "O O O O O O O O O Si O O Si Si O Si Si Si O O O O O O O Si O O O O O Si O O O O O O O O O O Si Si Si O Si O O O Si O O O Si Si O O Si Si Si O Si O Si Si O O Si O Si Si O Hf O O O O O O O Hf Hf O O O Hf Hf O Hf O O O Hf Hf O Hf O O O Hf O O O O O O Hf O O O O Hf O O Hf O Hf Hf O O O O Hf O Hf O O O O O Hf O Hf Hf O Hf Hf O Hf O Hf O O O O O O Ce B B Ce O B O O O O O B O Ce O O Ce O", "tags": "1001000100101011101011011101100011011110001100100000001011101111101100002221211212211121211222111111121212112122211111221221121112222212212221221111111111111111111111", "positions_angstrom": [[1.53, 0.852, 10.517], [7.977, 2.748, 6.945], [0.426, 9.484, 7.527], [9.949, 8.297, 16.401], [2.584, 2.646, 5.817], [4.185, 0.449, 6.279], [9.515, 9.741, 5.341], [1.645, 5.663, 9.973], [2.039, 4.202, 7.844], [7.746, 1.691, 8.14], [10.34, 10.076, 12.164], [6.371, 1.012, 7.684], [2.61, 0.477, 9.39], [0.568, 9.525, 5.901], [6.469, 1.601, 12.253], [5.311, 5.13, 9.811], [1.138, 5.076, 11.393], [9.56, 9.828, 8.315], [4.202, 0.784, 9.805], [1.297, 8.131, 5.404], [8.589, 6.088, 10.211], [2.919, 9.342, 9.449], [8.597, 4.931, 5.704], [8.788, 8.046, 11.891], [7.478, 2.16, 9.69], [10.085, 4.976, 15.34], [0.085, 3.268, 6.316], [4.733, 7.704, 18.023], [5.692, 6.433, 10.776], [8.351, 9.051, 7.56], [9.152, 0.88, 8.145], [5.559, 10.349, 6.937], [8.073, 5.646, 12.781], [0.114, 6.192, 11.992], [2.138, 6.81, 7.579], [5.446, 9.037, 10.767], [9.838, 9.197, 9.755], [6.347, 4.599, 16.906], [0.748, 4.102, 14.66], [9.245, 4.48, 8.287], [2.243, 1.184, 7.97], [7.773, 6.522, 7.655], [9.021, 6.419, 11.736], [5.413, 7.714, 11.729], [9.147, 3.828, 6.779], [1.614, 5.299, 5.521], [6.38, 0.645, 13.605], [8.038, 7.598, 5.318], [1.598, 0.23, 5.568], [6.657, 4.666, 8.914], [1.607, 3.85, 6.325], [4.051, 5.562, 8.837], [10.165, 6.702, 6.684], [6.602, 9.758, 5.797], [7.723, 1.556, 11.166], [1.216, 6.734, 6.244], [2.243, 10.394, 12.981], [3.667, 9.416, 15.841], [4.541, 9.66, 9.596], [2.69, 1.112, 6.4], [5.995, 8.19, 17.094], [2.415, 4.618, 12.278], [9.224, 9.437, 11.217], [4.015, 7.757, 12.481], [1.117, 0.55, 12.077], [8.066, 5.465, 8.835], [4.867, 3.942, 10.825], [8.016, 10.475, 10.958], [8.619, 6.443, 6.282], [5.19, 9.317, 8.168], [2.451, 5.576, 8.592], [8.099, 9.102, 5.948], [5.359, 3.925, 21.865], [3.89, 7.425, 23.252], [2.594, 2.178, 23.627], [6.861, 5.778, 19.99], [5.036, 9.175, 23.678], [2.152, 7.55, 17.929], [10.039, 2.084, 16.4], [7.889, 3.926, 21.675], [1.258, 5.37, 20.059], [6.476, 5.675, 22.156], [1.225, 2.178, 22.152], [5.778, 1.725, 17.461], [0.113, 5.216, 16.842], [1.693, 3.715, 18.141], [1.226, 9.177, 22.15], [3.455, 7.183, 16.354], [10.287, 2.175, 23.679], [3.012, 4.192, 19.631], [3.833, 5.993, 19.889], [2.595, 9.18, 23.625], [2.593, 5.681, 23.626], [3.889, 0.425, 23.255], [6.722, 3.989, 19.165], [6.413, 2.205, 20.048], [10.41, 4.758, 18.711], [9.713, 6.683, 18.919], [0.768, 1.85, 20.026], [8.619, 3.735, 18.546], [0.31, 8.429, 18.26], [2.64, 7.427, 21.668], [6.683, 9.152, 19.983], [5.034, 5.674, 23.678], [2.926, 1.176, 17.272], [7.844, 5.678, 23.631], [5.536, 7.418, 15.705], [9.696, 0.541, 19.656], [0.109, 3.928, 21.866], [4.146, 9.962, 19.353], [0.11, 7.427, 21.865], [10.288, 9.177, 23.678], [9.14, 7.426, 23.258], [8.602, 4.252, 15.309], [0.488, 10.467, 18.234], [7.941, 7.557, 19.564], [3.552, 2.267, 14.939], [4.585, 0.787, 16.042], [3.888, 3.924, 23.256], [7.89, 0.427, 21.673], [2.474, 7.45, 14.716], [7.846, 2.179, 23.632], [7.891, 7.426, 21.673], [3.341, 9.02, 13.861], [5.387, 4.673, 13.755], [6.477, 2.177, 22.158], [1.662, 9.072, 19.981], [3.509, 2.236, 19.822], [9.415, 9.053, 19.697], [2.639, 0.427, 21.669], [5.361, 0.427, 21.865], [9.142, 0.425, 23.256], [0.111, 0.427, 21.861], [1.225, 5.678, 22.152], [6.026, 0.413, 19.027], [5.036, 2.176, 23.682], [6.477, 9.176, 22.155], [2.478, 0.701, 19.27], [5.363, 7.426, 21.864], [9.139, 3.926, 23.259], [7.845, 9.179, 23.63], [3.386, 7.874, 19.615], [2.637, 3.927, 21.671], [10.287, 5.677, 23.68], [6.49, 7.846, 13.018], [7.516, 9.981, 13.532], [6.016, 9.816, 17.098], [4.928, 10.477, 13.856], [4.106, 3.45, 12.74], [10.261, 2.74, 11.896], [9.353, 7.683, 15.379], [1.751, 2.81, 16.134], [7.368, 7.583, 17.653], [4.997, 4.656, 17.212], [9.741, 6.489, 14.81], [0.124, 3.807, 11.16], [6.557, 1.512, 14.957], [8.967, 2.288, 11.88], [4.77, 4.096, 18.453], [7.42, 8.634, 13.697], [3.957, 5.206, 16.508], [6.979, 5.714, 14.626], [8.129, 0.862, 18.505], [0.707, 2.025, 12.617], [8.083, 2.236, 16.597], [8.109, 8.062, 14.76]]}, "structure_after_r2SCAN": {"cell_angstrom": [10.5, 10.5, 29.0], "elements": "O O O O O O O O O Si O O Si Si O Si Si Si O O O O O O O Si O O O O O Si O O O O O O O O O O Si Si Si O Si O O O Si O O O Si Si O O Si Si Si O Si O Si Si O O Si O Si Si O Hf O O O O O O O Hf Hf O O O Hf Hf O Hf O O O Hf Hf O Hf O O O Hf O O O O O O Hf O O O O Hf O O Hf O Hf Hf O O O O Hf O Hf O O O O O Hf O Hf Hf O Hf Hf O Hf O Hf O O O O O O Ce B B Ce O B O O O O O B O Ce O O Ce O", "tags": "1001000100101011101011011101100011011110001100100000001011101111101100002221211212211121211222111111121212112122211111221221121112222212212221221111111111111111111111", "positions_angstrom": [[1.429, 0.873, 10.452], [7.977, 2.748, 6.945], [0.426, 9.484, 7.527], [9.769, 8.447, 16.223], [2.584, 2.646, 5.817], [4.185, 0.449, 6.279], [9.515, 9.741, 5.341], [1.603, 5.673, 9.95], [2.039, 4.202, 7.844], [7.746, 1.691, 8.14], [10.235, 10.144, 12.153], [6.371, 1.012, 7.684], [2.559, 0.47, 9.382], [0.568, 9.525, 5.901], [6.354, 1.618, 12.114], [5.308, 5.119, 9.788], [1.049, 5.115, 11.361], [9.56, 9.828, 8.315], [4.142, 0.784, 9.815], [1.297, 8.131, 5.404], [8.58, 6.139, 10.182], [2.876, 9.34, 9.42], [8.597, 4.931, 5.704], [8.7, 8.095, 11.881], [7.484, 2.23, 9.656], [9.875, 5.109, 15.154], [0.085, 3.268, 6.316], [4.456, 7.804, 17.805], [5.682, 6.429, 10.727], [8.351, 9.051, 7.56], [9.152, 0.88, 8.145], [5.559, 10.349, 6.937], [7.977, 5.685, 12.715], [0.054, 6.255, 11.961], [2.138, 6.81, 7.579], [5.406, 9.05, 10.732], [9.827, 9.191, 9.756], [6.08, 4.688, 16.686], [0.476, 4.211, 14.418], [9.245, 4.48, 8.287], [2.243, 1.184, 7.97], [7.773, 6.522, 7.655], [8.957, 6.47, 11.716], [5.318, 7.704, 11.642], [9.147, 3.828, 6.779], [1.614, 5.299, 5.521], [6.218, 0.677, 13.46], [8.038, 7.598, 5.318], [1.598, 0.23, 5.568], [6.657, 4.666, 8.914], [1.607, 3.85, 6.325], [4.051, 5.562, 8.837], [10.165, 6.702, 6.684], [6.602, 9.758, 5.797], [7.67, 1.596, 11.119], [1.216, 6.734, 6.244], [2.18, 10.446, 12.855], [3.392, 9.488, 15.657], [4.496, 9.672, 9.57], [2.69, 1.112, 6.4], [5.7, 8.292, 16.862], [2.317, 4.631, 12.241], [9.157, 9.469, 11.186], [3.891, 7.714, 12.331], [1.016, 0.598, 12.012], [8.066, 5.465, 8.835], [4.838, 3.929, 10.784], [7.976, 10.522, 10.869], [8.619, 6.443, 6.282], [5.19, 9.317, 8.168], [2.451, 5.576, 8.592], [8.099, 9.102, 5.948], [5.034, 4.035, 21.604], [3.564, 7.536, 22.991], [2.269, 2.288, 23.366], [6.559, 5.889, 19.731], [4.711, 9.285, 23.417], [1.871, 7.611, 17.745], [9.828, 2.193, 16.166], [7.564, 4.037, 21.414], [0.964, 5.467, 19.798], [6.151, 5.785, 21.895], [0.9, 2.288, 21.892], [5.506, 1.829, 17.231], [-0.054, 5.36, 16.631], [1.412, 3.774, 17.893], [0.901, 9.287, 21.889], [3.153, 7.243, 16.176], [9.962, 2.285, 23.418], [2.725, 4.283, 19.386], [3.556, 6.078, 19.661], [2.27, 9.29, 23.364], [2.268, 5.791, 23.365], [3.564, 0.535, 22.994], [6.444, 4.098, 18.936], [6.128, 2.311, 19.797], [10.132, 4.849, 18.468], [9.415, 6.775, 18.681], [0.451, 1.99, 19.779], [8.336, 3.833, 18.292], [0.047, 8.527, 18.101], [2.314, 7.537, 21.407], [6.375, 9.25, 19.718], [4.709, 5.784, 23.417], [2.648, 1.284, 17.001], [7.518, 5.788, 23.371], [5.224, 7.542, 15.464], [9.398, 0.652, 19.435], [-0.216, 4.038, 21.605], [3.841, 10.083, 19.095], [-0.215, 7.538, 21.604], [9.962, 9.287, 23.417], [8.815, 7.537, 22.997], [8.393, 4.388, 15.227], [0.206, 10.58, 18.032], [7.643, 7.653, 19.313], [3.375, 2.365, 14.696], [4.333, 0.847, 15.836], [3.563, 4.034, 22.995], [7.564, 0.537, 21.412], [2.219, 7.495, 14.512], [7.52, 2.289, 23.372], [7.566, 7.536, 21.413], [3.197, 9.004, 13.693], [5.272, 4.732, 13.646], [6.152, 2.287, 21.897], [1.376, 9.175, 19.74], [3.218, 2.325, 19.569], [9.108, 9.162, 19.474], [2.314, 0.537, 21.408], [5.036, 0.537, 21.605], [8.817, 0.535, 22.995], [-0.215, 0.537, 21.601], [0.899, 5.788, 21.891], [5.719, 0.521, 18.822], [4.711, 2.286, 23.421], [6.152, 9.286, 21.894], [2.175, 0.799, 19.033], [5.038, 7.536, 21.604], [8.814, 4.036, 22.998], [7.52, 9.289, 23.37], [3.112, 7.956, 19.399], [2.312, 4.037, 21.41], [9.961, 5.787, 23.419], [6.361, 7.872, 12.929], [7.36, 10.029, 13.401], [5.742, 9.918, 16.876], [4.775, 10.501, 13.702], [3.997, 3.448, 12.682], [10.166, 2.791, 11.89], [9.161, 7.804, 15.237], [1.477, 2.874, 15.889], [7.076, 7.658, 17.389], [4.725, 4.73, 16.982], [9.561, 6.629, 14.641], [0.007, 3.862, 11.149], [6.355, 1.611, 14.763], [8.874, 2.325, 11.909], [4.489, 4.171, 18.217], [7.255, 8.689, 13.593], [3.695, 5.282, 16.273], [6.786, 5.816, 14.535], [7.846, 0.976, 18.251], [0.638, 2.071, 12.577], [7.832, 2.324, 16.41], [7.888, 8.158, 14.696]]}, "run_times": ["melt and quench of 2 cells with the learned potential PET-MAD, 64 runs (166 atoms): 3,548 to 6,232 s each on 4 vCPUs (AMD EPYC, Intel Xeon).", "r²SCAN relaxation, 127 runs (166 atoms): 503 to 9,206 s each on 16 vCPUs (AMD EPYC, Intel Xeon).", "HSE06 single point, 4 runs (166 atoms): 653 to 1,732 s each on 16 vCPUs (AMD EPYC, Intel Xeon)."]}